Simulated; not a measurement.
{"formula": "RhSb", "space_group": "Pnma", "property": "Mössbauer parameters", "of": {"nucleus": "121Sb"}, "method": {"name": "r²SCAN", "program": "dft", "known_error": "In our tests its isomer shifts missed 16 measured ones by 0.5 mm/s on average, and its quadrupole couplings missed 83 measured ones of various elements, three of them Sb's, by 10% in the median."}, "notes": ["The parameters are for atoms at rest. The coupling is eQVzz, for a tabulated quadrupole moment Q of −543 mb (Stone, IAEA, INDC(NDS)-0833, 2021).", "The isomer shift is against InSb, from the density at the nucleus by a straight line that is fitted to measured shifts. In our tests that line put InSb itself at +0.47 mm/s, and not at zero. How well it ranks similar crystals hasn't been tested.", "Spin–orbit coupling is left out, which can move the gradients at and beside Sb. In our tests it moved some heavy elements' by next to nothing, and Bi's in Bi₂Se₃ by over half."], "structure": {"cell": {"a": 6.005, "b": 3.876, "c": 6.403}, "sites": [["Rh", "4c", 0.0051, 0.25, 0.1961], ["Sb", "4c", 0.1978, 0.25, 0.5901]], "relaxed_in": "r²SCAN", "starting_structure": "a measured one from the Crystallography Open Database"}, "values": {"sites": {"Sb": {"isomer_shift_mm_per_s": 0.92, "quadrupole_coupling_mm_per_s": -5.88, "Vzz_1e21_V_per_m2": 13.4, "asymmetry": 0.73, "Vzz_axis": "at 88° to its shortest bond (to Rh)"}}}, "ground_state": {"method": "r²SCAN", "program": "dft", "energy_above_hull_meV_per_atom": 0, "magnetic_order": "none"}, "notes_on_the_results": {"notes": ["By Löwdin's projections, Sb's valence shell holds 1.60 s and 3.23 p electrons, of which the p orbital along the axis of Vzz holds 1.02 electrons, and the two across it 1.11 each on average. These counts move charge from anions to cations, so they compare only between sites with like neighbours, and to about 0.03 electron. So small an imbalance says little about the gradient. In a few test crystals an s electron was worth about −19 mm/s of shift, and a p electron +1."]}, "run_times": {"this_property": ["r²SCAN single point with electric field gradients, 2 runs (8 atoms): 13 s (1,260 k-points) and 17 s (2,700 k-points) on 16 vCPUs (AMD EPYC).", "r²SCAN single point (8 atoms, 600 k-points): 20 s on 4 vCPUs (AMD EPYC).", "Together these used 9.3 vCPU-minutes."]}}